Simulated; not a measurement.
{"formula": "La3PdO", "space_group": "Pnma", "property": "optical response and colour of a metal", "method": {"name": "r²SCAN", "program": "dft", "known_error": "In our tests on 21 metals, its reflectance near 633 nm missed the measured one by 4 percentage points in the median, but by 19 to 28 in copper, TiN and AuAl₂, and in an earlier test by 38 in VN."}, "notes": ["The spectrum is that of independent particles, without local fields or spin–orbit coupling. The free electrons' damping isn't calculated, but taken as 0.1 eV. The transitions between bands are smeared by 0.1 eV, and their lifetimes, which would smooth peaks and dips, are left out.", "A reflectance is a flat surface's at normal incidence, and the colour is that of its mirror reflection in daylight. They and ε are means over polarisations. The film is free-standing and has that mean ε, and the sunlight is AM1.5G. The sphere is far smaller than the wavelength, and a value for a range is a mean over photon energy.", "r²SCAN misplaces the f levels of La, so the transitions from or to them are unreliable.", "The lowest plasmon is taken as the first energy at which ε₁ rises through zero with an ε₂ under 2, or under 5 if that zero is sharp. The strongest peak of energy loss can lie far higher. Over 8 eV ε₁ often grazes zero, so the plasmon can be many eV wide, and another zero could have counted. Its energy hasn't been tested against measurement."], "structure": {"cell": {"a": 7.196, "b": 10.161, "c": 6.765}, "sites": [["La", "4c", 0.0269, 0.25, 0.1179], ["La", "8d", 0.1899, 0.0556, 0.6882], ["Pd", "4c", 0.4099, 0.25, 0.9477], ["O", "4a", 0, 0, 0]], "relaxed_in": "r²SCAN", "starting_structure": "a guess, made by putting other elements into another crystal's structure, and relaxing or resizing it with learned potentials"}, "values": {"unscreened_plasma_energy_of_free_electrons_eV": 2.13, "least_unscreened_plasma_energy_over_polarisations_eV": 1.97, "polarisation_of_plasmon_and_onset": "along a", "lowest_plasmon_eV": 11.56, "interband_onset_eV": null, "reflectance_percent": {"450 nm": 40, "550 nm": 56, "633 nm": 61, "650 nm": 61}, "permittivity_at_633_nm": {"ε1": -7.6, "ε2": 14}, "interband_ε2": {"0.5 eV": 69, "0.75 eV": 50, "1 eV": 37, "1.25 eV": 27, "1.5 eV": 23, "2 eV": 13, "3 eV": 6.4, "5 eV": 5.9}, "plasmonic_quality_−ε1/ε2_at_633_nm": 0.54, "colour_CIELAB": {"L*": 79, "a*": -1, "b*": 16, "C*": 16}, "sunlight_absorbed_by_an_opaque_piece_percent": 42, "daylight_through_a_10_nm_film_percent": 39, "width_of_hyperbolic_range_eV": 0.0, "absorption_of_a_small_sphere_in_water_um2_per_um3": {"400 to 700 nm": 28, "700 to 1350 nm": 5.7}, "mean_interband_ε2_from_800_to_2500_nm": 39}, "ground_state": {"method": "r²SCAN", "program": "dft", "energy_above_hull_meV_per_atom": 29, "magnetic_order": "none"}, "notes_on_the_results": {"notes": ["The free electrons' plasma energy is 2.13 eV (2.3 along a, 2.0 along b and 2.1 along c). The plasmon is given for light polarised along a, where the crystal conducts best. That polarisation's ε₁ first rises through zero at 0.23 eV, but with an ε₂ of 174 that is too damped to count as a plasmon. The lowest zero that is sharp, or has little loss, is the plasmon at 11.56 eV.", "Up to 8 eV, the mean ε₂ of the transitions between bands has a local peak of 8.0 at 3.9 eV. For light polarised along a, the ε₂ of the transitions between bands is already over 1 at 0.3 eV, the lowest energy that is looked at, so no onset is given. A clear window, in which it stays under 1 just above the plasmon, is looked for only where the plasmon lies under 5 eV.", "At 633 nm, by axis, ε is −11 + 14i along a, −4.8 + 12i along b and −7.5 + 16i along c. Depending on the polarisation, it reflects 66% along a, 55% along b and 61% along c, a contrast of 11 points.", "The absorption of a small sphere of it in water has no strong, clear peak between 0.5 and 5 eV, but rises to 71 μm² per μm³ by 5 eV. The sphere's plasmon needs ε₁ near −3.5 and a small ε₂.", "From 4.54 eV to 5.23 eV, ε₁ is negative for one polarisation and positive for another, and that is the widest of several such stretches. But to count as hyperbolic it has to be larger in size than ε₂ in both, and no such range is 0.05 eV wide. Within that stretch it comes nearest at 4.96 eV, where ε is −1.0 + 5.9i along a, 0.30 + 6.0i along b and −0.25 + 5.9i along c."]}, "run_times": {"this_property": ["r²SCAN single point with independent-particle optics (20 atoms, 144 k-points, 72-point k-mesh for the optics, 417 bands, k·p interpolation between the k-points): 2.8 min on 16 vCPUs (Intel Xeon)."]}}